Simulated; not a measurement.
{"material": "amorphous Ta₇₈Nb₁₂Hf₁₀ oxide", "family": "optical oxide films and glasses", "design": {"base": "Ta", "second": "Hf", "second_percent": 10, "third": "Nb", "third_percent": 12, "fourth": null, "fourth_percent": 0}, "nominal_atomic_percent": {"Hf": 2.9, "Nb": 3.48, "O": 71.01, "Ta": 22.61}, "method": "The learned potential PET-MAD-S 1.6 cooled 6 melts of about 100 atoms (starting temperature 4300 to 4500 K) at 95 to 99 K/ps, with its pressure corrected to DFT's, to 45% of their starting temperature, and then to 300 K in a few ps. r²SCAN+rVV10 then relaxed each glass's atoms and volume at 0 K. Springs kept the hot anions from pairing. So fast a quench leaves more disorder than a real glass has, and the composition may really crystallise or unmix. VASP then calculated the cells in r²SCAN+rVV10 at one k-point, without spin. A cell counts as relaxed if no force is over 0.15 eV/Å. A learned potential proposes how the ions follow a strain or a field, and directions in which it slides are pinned. That can leave one cell's modulus a fifth too high. The moduli are Voigt's averages, an upper bound. Neighbours are counted within 1.32 times the cation's usual distance to its three nearest anions, and their means are over the cations. The mean bond length averages each kind of bond's median. The formation energy is from the elements' crystals and molecules, whose runs had their own cutoff and k-meshes, with no correction. The electrons' responses are plain r²SCAN's. The spectrum is of independent electrons on a finer mesh, with the empty bands raised by HSE06's shift. Tauc's line is fitted where α is 30,000 to 200,000 per cm, and no gap is given where it ends well below the cells' lowest transitions. The index is at 633 nm, from ε∞ in a finite field, with that spectrum's dispersion.", "check_against_measurements": {"summary": "Against measurements on dense films and bulk glasses of oxides and oxynitrides, this method's mean error, and its root-mean-square error in a change, were: density 1% low and 5% (45 cases); Young's modulus 18% low and 21% (29 cases); index 1% high and 3% (34 cases); dielectric constant κ 3% low and 37% (76 cases); Tauc gap 13% low and 23% (31 cases, and 1 with no value). Over amorphous materials of all sorts, they were 1% high and 2% for 50 bond lengths, and 1% high and 13% for 53 coordination numbers. No formation energy or thermal conductivity was compared.", "properties": {"density": {"bar": "met", "least_change_taken_as_resolved": "12%"}, "Young's modulus": {"bar": "missed, with an error in a change of 21% (23% among films), against a bar of 11% and 64% for predicting no change", "least_change_taken_as_resolved": "26%"}, "refractive index": {"bar": "missed, with an error in a change of 4.1% among films, against a bar of 3.5% and 19% for predicting no change", "least_change_taken_as_resolved": "7%"}, "dielectric constant κ": {"bar": "missed, with an error in a change of 37% (45% among films), against a bar of 15% and 90% for predicting no change", "least_change_taken_as_resolved": "57%"}, "Tauc gap": {"bar": "missed, with an error in a change of 23%, against a bar of 9% and 39% for predicting no change", "least_change_taken_as_resolved": "26%"}, "mean bond length": {"bar": "missed, with an error in a change of 2.7% among films, against a bar of 2% and 22% for predicting no change", "least_change_taken_as_resolved": "4%"}, "mean coordination number": {"bar": "missed, with an error in a change of 13% (15% among films), against a bar of 10% and 69% for predicting no change", "least_change_taken_as_resolved": "17%"}}}, "density_g_per_cm3": {"mean": 7.156, "standard_error": 0.114, "cells": 6}, "youngs_modulus_gpa": {"mean": 89.22, "standard_error": 7.163, "cells": 6}, "refractive_index": {"mean": 2.072, "standard_error": 0.014, "cells": 4}, "static_dielectric_constant": {"mean": 17.625, "standard_error": 0.537, "cells": 4}, "tauc_gap_ev": {"mean": 4.611, "standard_error": 0.026, "cells": 4}, "mean_coordination": {"mean": 5.613, "standard_error": 0.046, "cells": 6}, "mean_bond_length_angstrom": {"mean": 1.974, "standard_error": 0.003, "cells": 6}, "formation_energy_ev_per_atom": {"mean": -3.053, "standard_error": 0.006, "cells": 6}, "reuss_lower_bound_on_youngs_modulus_gpa": 81.52, "neighbours": {"Hf": {"O": {"number": 6.235, "median_distance_angstrom": 2.1}}, "Nb": {"O": {"number": 5.238, "median_distance_angstrom": 1.956}}, "O": {"Hf": {"number": 0.25, "median_distance_angstrom": 2.1}, "Nb": {"number": 0.259, "median_distance_angstrom": 1.956}, "Ta": {"number": 1.781, "median_distance_angstrom": 1.958}}, "Ta": {"O": {"number": 5.593, "median_distance_angstrom": 1.958}}}, "spectrum": {"note": "Near and below the gap it includes the defect states that so fast a quench leaves.", "photon_energy_ev": [3.6, 4.1, 4.6, 5.1, 5.6, 6.1, 6.6, 7.1, 7.6], "epsilon_2": [0.0, 0.0, 0.043, 0.628, 2.358, 4.401, 5.32, 5.36, 4.97]}, "notes_on_the_results": {"remarks": ["HSE06's highest filled and lowest empty levels at Γ, which may be a defect's, lie 4.46, 4.54, 4.70, 4.47 eV apart in the cells. It puts the six levels on each side of the gap 1.06 eV further apart, on average, than r²SCAN does.", "Tauc's line is fitted to the cells' mean r²SCAN spectrum of independent electrons, raised by that much, where α is 30,000 to 200,000 cm⁻¹. α first reaches 10,000 cm⁻¹ at 4.75 eV and 100,000 cm⁻¹ at 5.25 eV.", "The cells' own indices are 2.073, 2.110, 2.056, 2.048, and those cells' mean density is 7.023 g/cm³."]}, "run_times": ["melt and quench on the learned potential PET-MAD-S 1.6 (with VASP's single points, to correct its pressure), 6 runs (97 to 100 atoms): 7,383 to 8,050 s each on 4 vCPUs (AMD EPYC).", "r²SCAN+rVV10 relaxation in VASP, 6 runs (97 to 100 atoms): 326 to 2,452 s each on 16 vCPUs (AMD EPYC, Intel Xeon).", "r²SCAN response to a field in VASP, 4 runs (100 atoms): 2,120 to 3,457 s each on 16 vCPUs (AMD EPYC, Intel Xeon).", "r²SCAN+rVV10 force constants in VASP, 4 runs (100 atoms): 543 to 998 s each on 16 vCPUs (AMD EPYC, Intel Xeon).", "r²SCAN+rVV10 elastic constants in VASP, 6 runs (97 to 100 atoms): 837 to 2,438 s each on 16 vCPUs (AMD EPYC, Intel Xeon).", "HSE06 levels in VASP, 4 runs (100 atoms): 285 to 459 s each on 16 vCPUs (AMD EPYC, Intel Xeon).", "r²SCAN optical spectrum in VASP, 4 runs (100 atoms): 894 to 1,179 s each on 16 vCPUs (AMD EPYC).", "r²SCAN response to a field in VASP (again, by damped steps, as the Born charges had missed their sum rule) (100 atoms): 4,598 s on 16 vCPUs (AMD EPYC)."]}